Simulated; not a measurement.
{"formula": "HfPd6Al5", "space_group": "Immm", "property": "plasma frequency and Fermi velocity", "method": {"name": "r²SCAN", "program": "The DFT code and BoltzTraP2 26.3.1", "known_error": "In our tests on 28 metals, its plasma frequencies missed the measured ones by 13% in the median and were mostly too high, most of all in the magnets Fe and FeSn, at 1.7 and 2.6 times the measured."}, "notes": ["BoltzTraP2 interpolated the bands from 1331 irreducible k-points. The sums over the Fermi surface are at 300 K, without spin–orbit coupling. The plasma frequency is Drude's, unscreened. All electrons are taken to have one mean free path λ, which isn't calculated. Correlations that make electrons heavier are left out."], "structure": {"cell": {"a": 4.378, "b": 6.256, "c": 13.105}, "sites": [["Hf", "2a", 0, 0, 0], ["Pd", "4h", 0, 0.2378, 0.5], ["Pd", "8l", 0, 0.2549, 0.1697], ["Al", "2d", 0.5, 0, 0.5], ["Al", "4i", 0, 0, 0.3321], ["Al", "4j", 0.5, 0, 0.1658]], "relaxed_in": "r²SCAN", "starting_structure": "a calculated one from the Alexandria database"}, "values": {"plasma_frequency_eV": 4.79, "rms_fermi_velocity_1e5_m_per_s": 6.01, "resistivity_times_mean_free_path_1e-16_ohm_m2": 13.6, "lowest_plasma_frequency_eV": 3.74, "highest_plasma_frequency_eV": 5.37, "resistivity_times_mean_free_path_along_best_axis_1e-16_ohm_m2": 11.2, "resistivity_times_mean_free_path_along_worst_axis_1e-16_ohm_m2": 19.9}, "ground_state": {"method": "r²SCAN", "program": "dft", "energy_above_hull_meV_per_atom": 63, "magnetic_order": "none"}, "notes_on_the_results": {"notes": ["The plasma frequency is 5.37 eV along b, 5.11 along a and 3.74 along c, with a root mean square of 4.79. On their own k-mesh, these sums have 0.36 states per eV and atom at the Fermi level.", "The resistivity times λ is 11.2 × 10⁻¹⁶ Ω m² along b, 12.3 along a and 19.9 along c, with a harmonic mean of 13.6."]}, "run_times": {"this_property": ["r²SCAN single point with band energies, 8 runs (12 atoms, 243 k-points): from 6 s (bands at 192 k-points) to 26 s (bands at 666 k-points) on 16 vCPUs (AMD EPYC), summing to 2.5 min.", "BoltzTraP2, band interpolation and Boltzmann transport, 4 runs (12 atoms, 6 bands): from 6 s (454 irreducible k-points) to 12 s (1,331 irreducible k-points) on 4 vCPUs (Intel Xeon), summing to 32 s.", "Together these used 42 vCPU-minutes."]}}